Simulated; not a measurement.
{"formula": "PbO", "space_group": "Pbcm", "property": "a calculation that gave no result", "of": {"calculation": "a search for hops corrected by DFT", "settings": {"ion": "O", "by": "interstitial", "directions": 1}}, "method": {"name": "a search for hops corrected by DFT, for the crystal as relaxed in r²SCAN+rVV10", "program": "UPET 0.3.1, and the DFT code"}, "notes": ["The remaining notes are on the crystal's structure and ground state.", "The gap in r²SCAN+rVV10 is typically 20 to 30% too narrow, by our tests.", "With spin–orbit coupling a gap in r²SCAN+rVV10 is usually too narrow, so it needn't be nearer the real one than the gap without."], "structure": {"cell": {"a": 5.93, "b": 5.509, "c": 4.706}, "sites": [["Pb", "4d", 0.2298, 0.0109, 0.25], ["O", "4d", 0.1329, 0.407, 0.25]], "relaxed_in": "r²SCAN+rVV10", "starting_structure": "a measured one from the Crystallography Open Database"}, "ground_state": {"method": "r²SCAN+rVV10", "program": "dft", "energy_above_hull_meV_per_atom": 0, "magnetic_order": "none"}, "notes_on_the_results": {"notes": ["No barrier is given for interstitial O, since DFT didn't settle the saddle in 10 steps from the learned potential's structure. The search ran in the learned potential PET-MAD, in a supercell of 64 atoms that repeats every 11.1 Å, with the crystal's lattice held. The interstitial is made by adding O²⁻, against a uniform background charge. As the potential relaxes it in this supercell, without DFT, the interstitial is at (0.51, 0.37, 0.25), with 1 Pb at 2.00 Å and 1 O at 2.56 Å. Energies are counted from the interstitial's lowest form, and the potential's values, in the same supercell, are in brackets. Those values, all of the potential's other figures below and the lengths of the hops come from structures that the potential relaxed and DFT didn't. The hop calculated in r²SCAN+rVV10 is one of 2.76 Å in the ab plane, with its saddle at 1.41 eV (0.81). DFT's steps broke off before they had settled the saddle at 1.41 eV, so that energy is only the last step's, and is no result. The potential's own energies, on structures that it relaxed and DFT didn't, give 0.81 eV in this supercell. Taken as they stand, DFT's give a path along b at 1.41 eV. That figure comes from a run that broke down, so it is no result. The potential's own figures are also in doubt, since the top of a hop that may decide the barrier changes from 0.84 to 0.10 eV between supercells of 64 and 256 atoms. So large a fall of the potential's barrier probably isn't an effect of the cell's size. In 16 of 18 such falls that we tested, the saddle had slid off as it was relaxed again in the larger cell. Within one search, any second potential only recalculates the energies, with no atom moved, and its figures aren't given here."]}, "run_times": {"this_calculation": ["The learned potential PET-MAD, relaxations and nudged elastic bands for an interstitial's hops, then single points of the smaller cell in PET-OMat (65 atoms, at least 9 paths, minima and saddles relaxed again with 257 atoms): 81 min on 16 vCPUs (AMD EPYC).", "The learned potential PET-MAD, finite-difference Hessian to precondition DFT's steps, 2 runs (65 atoms): 55 to 59 s each on 4 vCPUs (AMD EPYC).", "r²SCAN+rVV10 single point, 19 runs (65 atoms, 1 k-point, charged cell): 21 to 35 s each on 4 vCPUs (AMD EPYC), summing to 8.8 min.", "Together these used 22 vCPU-hours."]}}